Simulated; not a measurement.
{"formula": "MgMoF5", "space_group": "C2/c", "property": "band gap and magnetic moments under pressure", "method": {"name": "r²SCAN+U (U = 2.7 eV on Mo), from cells of slightly less and more volume with the shape and atoms relaxed, at 0 K", "program": "dft", "known_error": "In our tests of r²SCAN on nine mostly stiff crystals without moments, the gap's dE/d ln V was on average 1.0 eV from the measured one and its dE/dP 7 meV per GPa, though a soft crystal's error per GPa can be many times that, and those tests say nothing of a magnet's slopes."}, "notes": ["The remaining notes are on the crystal's structure and ground state.", "The gap in r²SCAN+U may be too narrow, but a U on Mo or W can also open a gap in a crystal that is really a metal.", "r²SCAN+U can choose the wrong magnetic order, or give one to a crystal that really has none."], "caution": "Some of these results are doubtful; see the notes after them.", "values": {"gap_slope_with_pressure_meV_per_GPa": null, "gap_slope_with_log_volume_eV": null, "least_direct_gap_slope_with_log_volume_eV": -1.93, "log_moment_slope_with_log_volume": 0.06, "hydrostatic_bulk_modulus_GPa": 73.8}, "structure": {"cell": {"a": 8.637, "b": 6.405, "c": 7.533, "beta": 115.15}, "sites": [["Mg", "4e", 0, 0.4783, 0.25], ["Mo", "4a", 0, 0, 0], ["F", "4e", 0, 0.1427, 0.25], ["F", "8f", 0.0198, 0.3112, 0.9488], ["F", "8f", 0.243, 0.4543, 0.3557]], "relaxed_in": "r²SCAN+U (U = 2.7 eV on Mo)", "starting_structure": "a calculated one from the Alexandria database"}, "ground_state": {"method": "r²SCAN+U", "program": "dft", "energy_above_hull_meV_per_atom": 69, "band_gap_eV": 4.27, "magnetic_order": "antiferromagnetic"}, "notes_on_the_results": {"notes": ["With 2% less and more volume (steps of 0.02 in ln V), and the shape and atoms relaxed, in the same magnetic order, the pressure changes by +1.51 and −1.44 GPa, which is a bulk modulus of 73.8 GPa. Each 1% of volume changes a by 0.50%, b by 0.26% and c by 0.46%, and the angles too.", "The r²SCAN+U gap changes by +6 meV when squeezed and by −26 meV when stretched. Those make no single slope, as the bottom of the conduction bands moves to another k-point when stretched. The squeezed side alone gives a dE/d ln V of −0.30 eV and the stretched side −1.29, and neither counts as a result.", "The least direct gap changes by +36 meV when squeezed and by −41 meV when stretched, so its dE/d ln V is −1.93 eV and its dE/dP is 26.2 meV per GPa.", "The integral of the spin density's size, which is 0.43 μB per atom, changes by −0.13% when squeezed and by +0.12% when stretched, so d ln m/d ln V is 0.06.", "Its elastic constants didn't settle whether the structure is mechanically stable, and these results are for it with its symmetry kept.", "The remaining notes are on the crystal's structure and ground state.", "In rougher runs, whose k-points may differ, another magnetic order lies only 2.4 meV per Mo above the one that is given, and has a gap in r²SCAN+U that is about 0.3 eV narrower."]}, "run_times": {"this_property": ["r²SCAN+U relaxation in a fixed cell, 9 runs (14 atoms, 245 k-points, spin-polarised): from 30 s (2 steps) to 58 s (4 steps) on 16 vCPUs (AMD EPYC), summing to 6.5 min.", "r²SCAN+U single point with band energies, 3 runs (14 atoms, 245 k-points, spin-polarised): from 24 s to 30 s (both of those: bands at 69 k-points) on 16 vCPUs (AMD EPYC), summing to 81 s.", "Together these used 2.1 vCPU-hours."]}}